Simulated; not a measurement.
{"formula": "Hf4InN", "space_group": "P2/m", "property": "plasma frequency and Fermi velocity", "method": {"name": "r²SCAN", "program": "The DFT code and BoltzTraP2 26.3.1", "known_error": "In our tests on 28 metals, its plasma frequencies missed the measured ones by 13% in the median and were mostly too high, most of all in the magnets Fe and FeSn, at 1.7 and 2.6 times the measured."}, "notes": ["BoltzTraP2 interpolated the bands from 5280 irreducible k-points. The sums over the Fermi surface are at 300 K, without spin–orbit coupling. The plasma frequency is Drude's, unscreened. All electrons are taken to have one mean free path λ, which isn't calculated. Correlations that make electrons heavier are left out."], "structure": {"cell": {"a": 5.418, "b": 3.227, "c": 13.006, "beta": 98.61}, "sites": [["Hf", "1a", 0, 0, 0], ["Hf", "1e", 0.5, 0.5, 0], ["Hf", "2m", 0.1375, 0, 0.3981], ["Hf", "2m", 0.4442, 0, 0.2105], ["Hf", "2n", 0.0678, 0.5, 0.8041], ["In", "2n", 0.349, 0.5, 0.5997], ["N", "2m", 0.2896, 0, 0.8997]], "relaxed_in": "r²SCAN", "starting_structure": "a calculated one from the Alexandria database"}, "values": {"plasma_frequency_eV": 2.22, "rms_fermi_velocity_1e5_m_per_s": 2.93, "resistivity_times_mean_free_path_1e-16_ohm_m2": 31.5, "lowest_plasma_frequency_eV": 1.77, "highest_plasma_frequency_eV": 2.84, "resistivity_times_mean_free_path_along_best_axis_1e-16_ohm_m2": 20.7, "resistivity_times_mean_free_path_along_worst_axis_1e-16_ohm_m2": 43.9}, "ground_state": {"method": "r²SCAN", "program": "dft", "energy_above_hull_meV_per_atom": 70, "magnetic_order": "none"}, "notes_on_the_results": {"notes": ["The plasma frequency is 2.84 eV along b, 1.88 at 13° from the normal to the ab plane and 1.77 at 13° from a, with a root mean square of 2.22. On their own k-mesh, these sums have 0.41 states per eV and atom at the Fermi level.", "The resistivity times λ is 20.7 × 10⁻¹⁶ Ω m² along b, 41.5 at 2° from c and 43.9 at 2° from the normal to the bc plane, with a harmonic mean of 31.5."]}, "run_times": {"this_property": ["r²SCAN single point with band energies, 11 runs (12 atoms, 192 k-points): from 18 s (bands at 99 k-points) to 96 s (bands at 1,760 k-points) on 16 vCPUs (AMD EPYC), summing to 10 min.", "BoltzTraP2, band interpolation and Boltzmann transport, 4 runs (12 atoms, 7 bands): from 3 s (99 irreducible k-points) to 16 s (1,864 irreducible k-points) on 4 vCPUs (AMD EPYC), summing to 27 s.", "BoltzTraP2, band interpolation and Boltzmann transport (12 atoms, 7 bands, 5,280 irreducible k-points): 1.8 min on 32 vCPUs (AMD EPYC).", "Together these used 3.8 vCPU-hours."]}}